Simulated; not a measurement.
{"material": "amorphous Sn₇₇Zn₁₃Mg₁₀ oxide", "family": "amorphous oxide semiconductors", "design": {"base": "Sn", "second": "Zn", "second_percent": 13, "third": "Mg", "third_percent": 10, "fourth": null, "fourth_percent": 0}, "nominal_atomic_percent": {"Mg": 3.61, "O": 63.9, "Sn": 27.8, "Zn": 4.69}, "method": "One cell of this glass, which learned potentials quenched from the melt and DFT then relaxed. One cell's values scatter about the glass's. Springs kept the hot anions from pairing. So fast a quench leaves more disorder than a real glass has, and the composition may really crystallise or unmix. VASP then calculated the cells in r²SCAN+rVV10 at one k-point, without spin. A cell counts as relaxed if no force is over 0.15 eV/Å. A learned potential proposes how the ions follow a strain or a field, and directions in which it slides are pinned. That can leave one cell's modulus a fifth too high. The moduli are Voigt's averages, an upper bound. Neighbours are counted within 1.32 times the cation's usual distance to its three nearest anions, and their means are over the cations. The mean bond length averages each kind of bond's median. The formation energy is from the elements' crystals and molecules, whose runs had their own cutoff and k-meshes, with no correction. The electrons' responses are plain r²SCAN's. ε∞ is from our DFT code, by perturbation theory on a 3×3×3 mesh, with the cells as VASP had relaxed them. The ions' part of κ is VASP's, with Born charges from a finite field at one k-point. The spectrum is VASP's, of independent electrons on a 3×3×3 mesh, with the empty bands raised by HSE06's shift. Tauc's line is fitted where α is 30,000 to 200,000 per cm, and no gap is given where it ends well below the cells' lowest transitions. The index is at 633 nm, from our DFT code's ε∞, with that spectrum's dispersion.", "check_against_measurements": {"summary": "Against measurements on dense films and bulk glasses of oxides and oxynitrides, this method's mean error, and its root-mean-square error in a change, were: density 1% low and 5% (45 cases); Young's modulus 18% low and 21% (29 cases); index 1% high and 3% (34 cases); dielectric constant κ 3% low and 37% (76 cases); Tauc gap 13% low and 23% (31 cases, and 1 with no value). Over amorphous materials of all sorts, they were 1% high and 2% for 50 bond lengths, and 1% high and 13% for 53 coordination numbers. No formation energy or thermal conductivity was compared. Those cases had ε∞ from VASP's finite field at one k-point, so the index and κ with our DFT code's ε∞ haven't been compared with measurements.", "properties": {"density": {"bar": "met", "least_change_taken_as_resolved": "12%"}, "Young's modulus": {"bar": "missed, with an error in a change of 21% (23% among films), against a bar of 11% and 64% for predicting no change", "least_change_taken_as_resolved": "26%"}, "refractive index": {"bar": "missed, with an error in a change of 4.1% among films, against a bar of 3.5% and 19% for predicting no change", "least_change_taken_as_resolved": "7%"}, "dielectric constant κ": {"bar": "missed, with an error in a change of 37% (45% among films), against a bar of 15% and 90% for predicting no change", "least_change_taken_as_resolved": "57%"}, "mean bond length": {"bar": "missed, with an error in a change of 2.7% among films, against a bar of 2% and 22% for predicting no change", "least_change_taken_as_resolved": "4%"}, "mean coordination number": {"bar": "missed, with an error in a change of 13% (15% among films), against a bar of 10% and 69% for predicting no change", "least_change_taken_as_resolved": "17%"}}}, "atoms_in_the_cell": {"Mg": 4, "O": 64, "Sn": 28, "Zn": 4}, "density_g_per_cm3": 6.14, "youngs_modulus_gpa": 102.994, "mean_coordination": 5.528, "mean_bond_length_angstrom": 2.048, "formation_energy_ev_per_atom": -1.807, "static_dielectric_constant": 13.894, "refractive_index": 2.093, "bulk_modulus_gpa": 101.976, "shear_modulus_gpa": 38.671, "electronic_dielectric_constant": 4.149, "hse06_gap_between_levels_at_gamma_ev": 2.053, "failures": [], "structure_from_the_learned_potential": {"cubic_cell_side_angstrom": 10.849, "positions_angstrom": {"Mg": [[1.686, 2.221, 2.378], [9.064, 4.448, 10.629], [6.136, 3.07, 5.269], [8.441, 4.531, 7.766]], "O": [[3.267, 10.612, 3.316], [3.871, 8.858, 6.707], [0.951, 0.526, 0.488], [5.815, 10.251, 2.578], [0.54, 1.747, 8.254], [8.499, 0.169, 1.163], [8.228, 0.245, 4.168], [2.765, 6.473, 6.78], [2.249, 8.702, 1.073], [1.597, 3.165, 6.238], [0.596, 0.786, 3.293], [8.158, 6.428, 6.859], [5.444, 1.021, 5.133], [1.146, 9.822, 8.549], [4.382, 3.876, 5.817], [2.654, 1.275, 9.56], [8.514, 0.949, 6.983], [10.68, 8.64, 10.761], [9.151, 3.12, 3.828], [5.754, 5.026, 2.185], [0.607, 6.044, 1.421], [8.43, 5.385, 1.483], [1.49, 8.753, 5.895], [5.124, 3.24, 9.504], [8.052, 8.638, 4.671], [10.105, 4.37, 6.633], [0.373, 6.946, 7.783], [3.66, 5.257, 0.427], [0.561, 4.257, 9.412], [8.436, 3.034, 9.151], [7.952, 8.369, 9.272], [9.501, 6.168, 4.014], [3.994, 7.925, 3.688], [7.237, 3.178, 0.808], [9.45, 9.197, 7.16], [10.794, 0.297, 5.737], [6.386, 2.514, 3.384], [4.709, 2.111, 1.084], [3.961, 10.519, 0.371], [3.453, 8.736, 9.298], [6.636, 0.838, 9.696], [9.916, 2.648, 0.49], [5.84, 6.759, 5.54], [9.847, 9.231, 2.481], [3.277, 5.557, 3.843], [7.694, 8.542, 1.093], [4.999, 6.328, 8.284], [2.691, 0.542, 6.059], [9.026, 5.73, 9.256], [6.645, 3.619, 7.143], [5.011, 7.776, 0.906], [2.28, 6.542, 9.543], [1.299, 8.404, 3.51], [6.751, 7.263, 3.073], [6.329, 9.651, 6.855], [3.362, 2.475, 3.415], [1.16, 5.551, 5.27], [4.526, 1.212, 7.882], [6.979, 4.821, 4.426], [2.9, 3.933, 8.233], [1.8, 3.245, 0.71], [6.099, 5.73, 10.48], [0.985, 3.608, 3.575], [9.451, 0.264, 9.578]], "Sn": [[7.824, 6.65, 4.929], [2.145, 10.022, 10.358], [10.351, 0.097, 7.721], [4.837, 4.394, 7.747], [7.802, 9.596, 2.846], [1.688, 5.15, 0.037], [5.273, 3.999, 0.508], [4.047, 9.179, 2.053], [5.15, 6.2, 3.773], [8.234, 1.708, 10.645], [1.111, 5.006, 7.413], [0.703, 2.256, 10.218], [8.87, 9.451, 10.592], [2.519, 1.949, 7.566], [2.302, 7.195, 4.816], [10.391, 4.532, 4.612], [4.222, 6.903, 10.095], [2.671, 3.84, 4.685], [9.282, 7.354, 8.197], [8.032, 10.136, 5.979], [4.685, 1.223, 10.067], [7.629, 3.919, 2.709], [6.925, 6.705, 1.14], [2.143, 8.139, 7.788], [0.414, 7.968, 1.75], [1.517, 10.362, 4.625], [4.906, 1.218, 3.13], [4.604, 10.656, 6.421]], "Zn": [[10.433, 0.127, 1.791], [7.19, 1.94, 8.039], [9.824, 1.38, 4.396], [5.464, 7.803, 7.067]]}}, "structure_relaxed_by_dft": {"cubic_cell_side_angstrom": 10.838, "positions_angstrom": {"Mg": [[1.688, 2.22, 2.383], [9.122, 4.46, 10.619], [6.139, 3.072, 5.267], [8.43, 4.538, 7.769]], "O": [[3.261, 10.599, 3.32], [3.863, 8.849, 6.685], [0.938, 0.499, 0.469], [5.81, 10.232, 2.579], [0.55, 1.749, 8.244], [8.479, 0.169, 1.159], [8.22, 0.244, 4.156], [2.769, 6.457, 6.774], [2.221, 8.701, 1.052], [1.602, 3.171, 6.229], [0.602, 0.786, 3.281], [8.154, 6.427, 6.857], [5.45, 1.018, 5.126], [1.142, 9.808, 8.542], [4.377, 3.866, 5.815], [2.661, 1.262, 9.549], [8.511, 0.957, 6.973], [10.586, 8.566, 10.739], [9.147, 3.115, 3.831], [5.752, 5.025, 2.192], [0.609, 6.026, 1.426], [8.431, 5.376, 1.469], [1.47, 8.739, 5.885], [5.11, 3.241, 9.498], [8.033, 8.627, 4.677], [10.093, 4.364, 6.63], [0.373, 6.944, 7.783], [3.658, 5.245, 0.442], [0.543, 4.248, 9.42], [8.437, 3.048, 9.157], [7.896, 8.385, 9.227], [9.491, 6.162, 3.995], [3.995, 7.924, 3.685], [7.219, 3.164, 0.824], [9.446, 9.195, 7.15], [10.793, 0.303, 5.729], [6.38, 2.518, 3.382], [4.699, 2.101, 1.086], [3.974, 10.499, 0.361], [3.459, 8.72, 9.279], [6.637, 0.839, 9.695], [9.914, 2.639, 0.512], [5.828, 6.734, 5.541], [9.835, 9.219, 2.503], [3.275, 5.551, 3.831], [7.684, 8.531, 1.082], [4.993, 6.325, 8.278], [2.687, 0.544, 6.051], [9.013, 5.746, 9.256], [6.641, 3.621, 7.142], [4.993, 7.761, 0.913], [2.273, 6.525, 9.541], [1.302, 8.385, 3.489], [6.753, 7.262, 3.067], [6.325, 9.645, 6.857], [3.363, 2.466, 3.416], [1.146, 5.57, 5.258], [4.529, 1.21, 7.872], [6.995, 4.807, 4.43], [2.894, 3.927, 8.241], [1.812, 3.224, 0.708], [6.091, 5.722, 10.467], [0.981, 3.604, 3.571], [9.443, 0.278, 9.562]], "Sn": [[7.818, 6.641, 4.929], [2.164, 10.021, 10.328], [10.347, 0.104, 7.708], [4.832, 4.394, 7.738], [7.791, 9.574, 2.845], [1.694, 5.132, 0.043], [5.268, 3.991, 0.519], [4.033, 9.171, 2.047], [5.147, 6.204, 3.765], [8.227, 1.72, 10.646], [1.106, 5.01, 7.416], [0.701, 2.242, 10.211], [8.819, 9.459, 10.553], [2.521, 1.952, 7.554], [2.299, 7.189, 4.808], [10.382, 4.532, 4.611], [4.216, 6.892, 10.088], [2.673, 3.839, 4.674], [9.272, 7.366, 8.2], [8.023, 10.134, 5.972], [4.69, 1.226, 10.057], [7.635, 3.915, 2.708], [6.925, 6.694, 1.133], [2.14, 8.131, 7.77], [0.392, 7.953, 1.737], [1.512, 10.348, 4.613], [4.909, 1.214, 3.124], [4.601, 10.645, 6.41]], "Zn": [[10.41, 0.128, 1.788], [7.192, 1.943, 8.032], [9.817, 1.38, 4.384], [5.47, 7.8, 7.062]]}}, "run_times": ["r²SCAN response to a field in our DFT code, 4 runs (100 to 102 atoms): 28 to 35 s each on one H100."]}